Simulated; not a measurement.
{"material": "monolayer BiOI on HfTe₂", "family": "contacts to monolayer semiconductors", "design": {"channel": "BiOI", "contact": "HfTe2", "face": null}, "system": "monolayer BiOI on HfTe₂", "channel": "BiOI", "contact": "HfTe₂", "contact_structure": "1T", "contact_face": "(0001)", "method": "One unstrained sheet on a slab of the contact, relaxed in r²SCAN+rVV10 by our DFT code, with 0.1 eV of Gaussian smearing, from a structure that the learned potential PET-MAD had chosen and relaxed. The Fermi level and the electrostatic potential are from r²SCAN+rVV10 single points in our DFT code. The work of separation is from r²SCAN+rVV10 single points on the whole and its two parts, in our DFT code. The free sheet's HSE06 band edges, from our DFT code, with spin–orbit shifts from HSE06 runs with and without the coupling in our DFT code, are placed by the electrostatic potential at the sheet's innermost atoms. The values are the cells' weighted mean. The check against measurements used spin–orbit shifts from r²SCAN+rVV10 in VASP, and wasn't repeated with the shifts that are used here.", "check_against_measurements": {"summary": "Against published spectra of 18 monolayers on clean conductors (such as those of Bruix et al.), hole barriers were 0.20 eV off (root mean square, and 0.64 at worst), and the change from one channel to another 0.13 eV off, while three monolayer transistors' electron barriers (Xing et al. and Liu et al.) were 0.16 to 0.63 eV under the calculated ones. The change from one contact to another is much less sure: in those spectra it was 0.23 eV off, no better than predicting no change (0.20), and in devices, mostly of thicker flakes that were calculated as one sheet, it was 0.34 eV off against 0.42, a gain that rests on one laboratory's series, with only 5 of 14 large calculated changes measured at half their size or more. One more measured contact gave no result, as its relaxation didn't settle. A later comparison, with one spectrum each of MoSSe, WSSe, PtTe₂, phosphorene, arsenene and PbI₂ (such as that of Sakano et al.), was worse: their hole barriers were 0.38 eV off (0.73 for phosphorene), and a change of channel 0.41 eV, against 0.73 for predicting none. Beyond those, only the dichalcogenides of Mo and W, PtSe₂, InSe and GaSe were compared. The other properties, the metallic compounds and most of the other contacts weren't.", "properties": {"electron barrier": {"bar": "missed, with an error of 0.23 eV in a change of contact in spectra, against 0.20 for predicting no change, though it met the bar in devices and, over all the spectra, for a change of channel", "least_change_taken_as_resolved": "0.45 eV"}, "hole barrier": {"bar": "missed, with an error of 0.23 eV in a change of contact in spectra, against 0.20 for predicting no change, though it met the bar in devices and, over all the spectra, for a change of channel", "least_change_taken_as_resolved": "0.45 eV"}}, "failed": {"a barrier's change between two contacts, against spectra": "an error in a change of 0.23 eV, against a bar of 0.40 and 0.20 for predicting no change, though it beat that against devices"}}, "limits": "This is an ideal, clean and static contact to an undoped sheet, unlike a metal that is evaporated straight onto one. The free sheet's edges are moved rigidly, which leaves out the contact's screening of the gap and the mixing of their states. Barriers read from transistors can be far lower. Only pure Fe, Co and Ni have spin, and no charge density wave is looked for, though a contact's free top layer can relax into one. The sheet can shift one thin slab's work function by up to about 0.3 eV.", "definitions": "The electron barrier is the sheet's conduction edge less the Fermi level, and the hole barrier the Fermi level less its valence edge. The spacing is between the two facing planes of atoms. The work of separation parts the two without letting either relax.", "free_sheet": {"structure": "matlockite type", "lattice_A": [3.984, 3.984], "ionisation_energy_eV": 6.767, "electron_affinity_eV": 4.824}, "values": {"electron_barrier_eV": -0.048, "hole_barrier_eV": 1.991, "work_function_of_slab_underside_eV": 4.87, "vacuum_level_change_on_adding_sheet_eV": -0.064, "rigid_work_of_separation_J_per_m2": 0.215, "spacing_between_outer_planes_A": 3.697}, "cells": [{"contact_thickness": "2 layers", "contact_strains": [0.0126, 0.0022], "area_A2": 111.13, "weight": 0.693, "values": {"electron_barrier_eV": -0.032, "hole_barrier_eV": 1.975, "work_function_of_slab_underside_eV": 4.89, "vacuum_level_change_on_adding_sheet_eV": -0.069, "rigid_work_of_separation_J_per_m2": 0.213, "spacing_between_outer_planes_A": 3.696}, "largest_force_eV_per_A": 0.01, "structure_from_learned_potential": {"cell_A": [[3.984, 0.0, 0.0], [0.0, 27.891, 0.0], [0.0, 0.0, 34.246]], "symbols": ["Bi", "I", "Bi", "O", "O", "I", "Bi", "I", "Bi", "O", "O", "I", "Bi", "I", "Bi", "O", "O", "I", "Bi", "I", "Bi", "O", "O", "I", "Bi", "I", "Bi", "O", "O", "I", "Bi", "I", "Bi", "O", "O", "I", "Bi", "I", "Bi", "O", "O", "I", "Te", "Te", "Te", "Te", "Te", "Te", "Te", "Te", "Hf", "Hf", "Hf", "Hf", "Hf", "Hf", "Hf", "Hf", "Te", "Te", "Te", "Te", "Te", "Te", "Te", "Te", "Te", "Te", "Te", "Te", "Te", "Te", "Te", "Te", "Hf", "Hf", "Hf", "Hf", "Hf", "Hf", "Hf", "Hf", "Te", "Te", "Te", "Te", "Te", "Te", "Te", "Te"], "positions_A": [[3.962, 27.362, 25.379], [5.95, 29.359, 27.246], [5.949, 29.362, 22.937], [3.961, 29.361, 24.154], [5.952, 27.364, 24.152], [3.954, 27.35, 21.085], [3.962, 31.357, 25.383], [5.95, 33.351, 27.246], [5.95, 33.348, 22.938], [3.962, 33.349, 24.156], [5.953, 31.356, 24.152], [3.968, 31.36, 21.038], [3.963, 35.354, 25.38], [5.951, 37.342, 27.242], [5.95, 37.343, 22.934], [3.962, 37.348, 24.154], [5.953, 35.351, 24.153], [3.958, 35.367, 21.088], [3.963, 39.346, 25.372], [5.95, 41.325, 27.243], [5.95, 41.323, 22.912], [3.962, 41.325, 24.132], [5.954, 39.344, 24.143], [3.969, 39.34, 21.022], [3.963, 43.316, 25.364], [5.95, 45.302, 27.234], [5.951, 45.302, 22.916], [3.962, 45.302, 24.142], [5.953, 43.312, 24.137], [3.965, 43.339, 21.04], [3.963, 47.293, 25.364], [5.951, 49.278, 27.243], [5.95, 49.282, 22.911], [3.962, 49.279, 24.131], [5.953, 47.295, 24.137], [3.966, 47.274, 21.036], [3.962, 51.262, 25.373], [5.95, 53.261, 27.242], [5.949, 53.258, 22.934], [3.96, 53.255, 24.155], [5.953, 51.262, 24.143], [3.967, 51.273, 21.026], [2.02, 24.472, 17.378], [0.026, 20.978, 17.42], [2.018, 17.454, 17.471], [0.025, 13.922, 17.411], [2.018, 10.434, 17.37], [0.028, 6.951, 17.279], [2.019, 3.505, 17.282], [0.031, 0.055, 17.287], [0.028, 23.27, 15.663], [2.019, 19.768, 15.72], [0.027, 16.279, 15.736], [2.019, 12.779, 15.669], [0.027, 9.303, 15.611], [2.021, 5.811, 15.544], [0.028, 2.346, 15.543], [2.023, 26.745, 15.59], [2.02, 22.072, 13.947], [0.026, 18.595, 13.984], [2.018, 15.135, 13.977], [0.026, 11.646, 13.906], [2.018, 8.164, 13.851], [0.028, 4.657, 13.798], [2.021, 1.157, 13.822], [0.029, 25.552, 13.872], [1.992, 24.405, 10.472], [0.0, 20.918, 10.472], [1.992, 17.432, 10.472], [0.0, 13.946, 10.472], [1.992, 10.459, 10.472], [0.0, 6.973, 10.472], [1.992, 3.486, 10.472], [0.0, 0.0, 10.472], [0.0, 23.243, 8.739], [1.992, 19.756, 8.739], [0.0, 16.27, 8.739], [1.992, 12.784, 8.739], [0.0, 9.297, 8.739], [1.992, 5.811, 8.739], [0.0, 2.324, 8.739], [1.992, 26.729, 8.739], [1.992, 22.08, 7.0], [0.0, 18.594, 7.0], [1.992, 15.108, 7.0], [0.0, 11.621, 7.0], [1.992, 8.135, 7.0], [0.0, 4.648, 7.0], [1.992, 1.162, 7.0], [0.0, 25.567, 7.0]]}, "structure_after_dft": {"cell_A": [[3.984, 0.0, 0.0], [0.0, 27.891, 0.0], [0.0, 0.0, 34.246]], "symbols": ["Bi", "I", "Bi", "O", "O", "I", "Bi", "I", "Bi", "O", "O", "I", "Bi", "I", "Bi", "O", "O", "I", "Bi", "I", "Bi", "O", "O", "I", "Bi", "I", "Bi", "O", "O", "I", "Bi", "I", "Bi", "O", "O", "I", "Bi", "I", "Bi", "O", "O", "I", "Te", "Te", "Te", "Te", "Te", "Te", "Te", "Te", "Hf", "Hf", "Hf", "Hf", "Hf", "Hf", "Hf", "Hf", "Te", "Te", "Te", "Te", "Te", "Te", "Te", "Te", "Te", "Te", "Te", "Te", "Te", "Te", "Te", "Te", "Hf", "Hf", "Hf", "Hf", "Hf", "Hf", "Hf", "Hf", "Te", "Te", "Te", "Te", "Te", "Te", "Te", "Te"], "positions_A": [[3.956, 27.363, 25.32], [5.948, 29.364, 27.172], [5.948, 29.363, 22.883], [3.956, 29.364, 24.098], [5.948, 27.366, 24.1], [3.952, 27.345, 21.057], [3.956, 31.355, 25.323], [5.948, 33.349, 27.17], [5.948, 33.346, 22.881], [3.956, 33.346, 24.098], [5.948, 31.354, 24.097], [3.958, 31.354, 21.002], [3.956, 35.348, 25.316], [5.948, 37.333, 27.172], [5.948, 37.343, 22.879], [3.956, 37.343, 24.1], [5.948, 35.344, 24.097], [3.953, 35.362, 21.056], [3.956, 39.335, 25.322], [5.948, 41.316, 27.178], [5.948, 41.32, 22.874], [3.956, 41.319, 24.094], [5.948, 39.335, 24.098], [3.958, 39.34, 20.999], [3.956, 43.312, 25.32], [5.947, 45.3, 27.178], [5.949, 45.302, 22.878], [3.955, 45.302, 24.106], [5.948, 43.307, 24.101], [3.954, 43.332, 21.031], [3.956, 47.29, 25.322], [5.948, 49.284, 27.181], [5.948, 49.282, 22.877], [3.956, 49.282, 24.096], [5.948, 47.295, 24.102], [3.954, 47.271, 21.025], [3.956, 51.266, 25.325], [5.948, 53.269, 27.175], [5.948, 53.259, 22.883], [3.955, 53.259, 24.105], [5.948, 51.265, 24.102], [3.957, 51.263, 21.008], [1.999, 24.48, 17.345], [0.01, 20.985, 17.391], [2.001, 17.457, 17.444], [0.009, 13.924, 17.382], [1.999, 10.43, 17.34], [0.008, 6.95, 17.24], [1.998, 3.508, 17.244], [0.008, 0.06, 17.247], [0.009, 23.275, 15.625], [2.001, 19.773, 15.69], [0.01, 16.279, 15.701], [2.0, 12.778, 15.64], [0.008, 9.301, 15.573], [1.999, 5.816, 15.5], [0.007, 2.35, 15.501], [2.0, 26.754, 15.547], [2.0, 22.07, 13.92], [0.009, 18.595, 13.962], [2.001, 15.132, 13.953], [0.008, 11.646, 13.883], [1.999, 8.165, 13.82], [0.007, 4.656, 13.767], [1.998, 1.159, 13.789], [0.008, 25.55, 13.841], [1.992, 24.405, 10.58], [0.0, 20.918, 10.58], [1.992, 17.432, 10.58], [0.0, 13.946, 10.58], [1.992, 10.459, 10.58], [0.0, 6.973, 10.58], [1.992, 3.486, 10.58], [0.0, 0.0, 10.58], [0.0, 23.243, 8.85], [1.992, 19.756, 8.85], [0.0, 16.27, 8.85], [1.992, 12.784, 8.85], [0.0, 9.297, 8.85], [1.992, 5.811, 8.85], [0.0, 2.324, 8.85], [1.992, 26.729, 8.85], [1.992, 22.08, 7.115], [0.0, 18.594, 7.115], [1.992, 15.108, 7.115], [0.0, 11.621, 7.115], [1.992, 8.135, 7.115], [0.0, 4.648, 7.115], [1.992, 1.162, 7.115], [0.0, 25.567, 7.115]]}}, {"contact_thickness": "2 layers", "contact_strains": [0.0022, -0.0356], "area_A2": 79.38, "weight": 0.307, "values": {"electron_barrier_eV": -0.084, "hole_barrier_eV": 2.027, "work_function_of_slab_underside_eV": 4.824, "vacuum_level_change_on_adding_sheet_eV": -0.054, "rigid_work_of_separation_J_per_m2": 0.22, "spacing_between_outer_planes_A": 3.698}, "largest_force_eV_per_A": 0.003, "structure_from_learned_potential": {"cell_A": [[3.984, 0.0, 0.0], [0.0, 19.922, 0.0], [0.0, 0.0, 34.449]], "symbols": ["Bi", "I", "Bi", "O", "O", "I", "Bi", "I", "Bi", "O", "O", "I", "Bi", "I", "Bi", "O", "O", "I", "Bi", "I", "Bi", "O", "O", "I", "Bi", "I", "Bi", "O", "O", "I", "Te", "Te", "Te", "Te", "Te", "Te", "Hf", "Hf", "Hf", "Hf", "Hf", "Hf", "Te", "Te", "Te", "Te", "Te", "Te", "Te", "Te", "Te", "Te", "Te", "Te", "Hf", "Hf", "Hf", "Hf", "Hf", "Hf", "Te", "Te", "Te", "Te", "Te", "Te"], "positions_A": [[0.09, 2.457, 25.579], [2.079, 4.453, 27.446], [2.078, 4.452, 23.142], [0.09, 4.449, 24.359], [2.08, 2.456, 24.348], [0.087, 2.466, 21.231], [0.091, 6.451, 25.586], [2.079, 8.444, 27.445], [2.078, 8.443, 23.14], [0.09, 8.447, 24.357], [2.082, 6.45, 24.358], [0.094, 6.447, 21.298], [0.09, 10.445, 25.576], [2.078, 12.429, 27.447], [2.078, 12.428, 23.121], [0.089, 12.428, 24.339], [2.081, 10.443, 24.345], [0.088, 10.438, 21.225], [0.09, 14.42, 25.574], [2.078, 16.41, 27.441], [2.077, 16.41, 23.13], [0.089, 16.41, 24.354], [2.08, 14.416, 24.346], [0.09, 14.444, 21.251], [0.089, 18.404, 25.574], [2.078, 20.39, 27.449], [2.077, 20.394, 23.122], [0.088, 20.392, 24.34], [2.08, 18.406, 24.346], [0.089, 18.382, 21.245], [2.02, 16.501, 17.654], [0.025, 13.137, 17.575], [2.017, 9.828, 17.517], [0.022, 6.54, 17.464], [2.017, 3.253, 17.536], [0.026, -0.06, 17.6], [0.028, 15.419, 15.869], [2.018, 12.093, 15.783], [0.025, 8.783, 15.716], [2.016, 5.451, 15.709], [0.026, 2.14, 15.78], [2.02, 18.733, 15.86], [2.018, 14.372, 14.058], [0.025, 11.048, 13.972], [2.016, 7.7, 13.932], [0.024, 4.344, 13.944], [2.017, 1.021, 14.024], [0.026, 17.653, 14.076], [1.992, 16.602, 10.56], [0.0, 13.282, 10.56], [1.992, 9.961, 10.56], [0.0, 6.641, 10.56], [1.992, 3.32, 10.56], [0.0, 0.0, 10.56], [0.0, 15.495, 8.781], [1.992, 12.175, 8.781], [0.0, 8.854, 8.781], [1.992, 5.534, 8.781], [0.0, 2.214, 8.781], [1.992, 18.816, 8.781], [1.992, 14.388, 7.0], [0.0, 11.068, 7.0], [1.992, 7.748, 7.0], [0.0, 4.427, 7.0], [1.992, 1.107, 7.0], [0.0, 17.709, 7.0]]}, "structure_after_dft": {"cell_A": [[3.984, 0.0, 0.0], [0.0, 19.922, 0.0], [0.0, 0.0, 34.449]], "symbols": ["Bi", "I", "Bi", "O", "O", "I", "Bi", "I", "Bi", "O", "O", "I", "Bi", "I", "Bi", "O", "O", "I", "Bi", "I", "Bi", "O", "O", "I", "Bi", "I", "Bi", "O", "O", "I", "Te", "Te", "Te", "Te", "Te", "Te", "Hf", "Hf", "Hf", "Hf", "Hf", "Hf", "Te", "Te", "Te", "Te", "Te", "Te", "Te", "Te", "Te", "Te", "Te", "Te", "Hf", "Hf", "Hf", "Hf", "Hf", "Hf", "Te", "Te", "Te", "Te", "Te", "Te"], "positions_A": [[0.093, 2.463, 25.514], [2.085, 4.462, 27.362], [2.084, 4.454, 23.073], [0.093, 4.454, 24.293], [2.084, 2.462, 24.29], [0.088, 2.46, 21.196], [0.092, 6.453, 25.509], [2.085, 8.446, 27.362], [2.085, 8.451, 23.072], [0.093, 8.452, 24.29], [2.086, 6.454, 24.289], [0.099, 6.449, 21.253], [0.093, 10.443, 25.513], [2.084, 12.428, 27.367], [2.085, 12.43, 23.067], [0.092, 12.429, 24.285], [2.084, 10.442, 24.288], [0.087, 10.447, 21.189], [0.092, 14.423, 25.512], [2.085, 16.414, 27.368], [2.084, 16.415, 23.072], [0.093, 16.415, 24.3], [2.085, 14.418, 24.293], [0.095, 14.445, 21.229], [0.092, 18.406, 25.513], [2.084, 20.401, 27.369], [2.086, 20.398, 23.067], [0.092, 20.399, 24.286], [2.085, 18.411, 24.293], [0.094, 18.385, 21.22], [1.996, 16.515, 17.619], [0.001, 13.143, 17.536], [1.996, 9.834, 17.478], [0.0, 6.552, 17.417], [1.996, 3.275, 17.498], [0.002, -0.04, 17.564], [0.002, 15.428, 15.831], [1.995, 12.102, 15.741], [0.002, 8.795, 15.67], [1.994, 5.472, 15.658], [0.002, 2.16, 15.74], [1.995, 18.752, 15.825], [1.995, 14.38, 14.031], [0.002, 11.057, 13.943], [1.995, 7.714, 13.897], [0.002, 4.355, 13.912], [1.995, 1.034, 13.998], [0.002, 17.664, 14.054], [1.992, 16.602, 10.688], [0.0, 13.282, 10.688], [1.992, 9.961, 10.688], [0.0, 6.641, 10.688], [1.992, 3.32, 10.688], [0.0, 0.0, 10.688], [0.0, 15.495, 8.916], [1.992, 12.175, 8.916], [0.0, 8.854, 8.916], [1.992, 5.534, 8.916], [0.0, 2.214, 8.916], [1.992, 18.816, 8.916], [1.992, 14.388, 7.138], [0.0, 11.068, 7.138], [1.992, 7.748, 7.138], [0.0, 4.427, 7.138], [1.992, 1.107, 7.138], [0.0, 17.709, 7.138]]}}], "notes_on_the_results": {"notes": ["in the first cell, the contact's top layer has distorted, by up to 0.11 Å, as in a charge density wave that fits this cell or by the sheet's pull, while the slab's bottom was held flat, so the barriers and the step in the vacuum level include any change that this makes in the contact", "in the second cell, the contact's top layer has distorted, by up to 0.10 Å, as in a charge density wave that fits this cell or by the sheet's pull, while the slab's bottom was held flat, so the barriers and the step in the vacuum level include any change that this makes in the contact"]}, "run_times": ["starting structure from the learned potential PET-MAD, 2 runs (66 to 90 atoms): 27 to 38 s each on 16 vCPUs (Intel Xeon).", "r²SCAN+rVV10 relaxation in our DFT code, 3 runs (66 to 90 atoms): 2,019 to 7,678 s each on 16 vCPUs (AMD EPYC).", "r²SCAN+rVV10 single point in our DFT code (90 atoms): 413 s on 60 vCPUs (Intel Xeon).", "r²SCAN+rVV10 single points on the whole and its two parts in our DFT code, 2 runs (66 to 90 atoms): 337 to 425 s each on 16 vCPUs (AMD EPYC).", "r²SCAN+rVV10 single point in our DFT code (66 atoms): 299 s on 16 vCPUs (AMD EPYC).", "HSE06 run on the free sheet of BiOI for its spin–orbit shifts, without the coupling, started from r²SCAN, in our DFT code (6 atoms): 30 s on 16 vCPUs (Intel Xeon).", "HSE06 run on the free sheet of BiOI for its spin–orbit shifts, with the coupling, started from r²SCAN, in our DFT code (6 atoms): 369 s on 16 vCPUs (Intel Xeon)."]}